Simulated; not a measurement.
{"formula": "K3CeSc2S6", "space_group": "C2/m", "property": "effective masses", "method": {"name": "r²SCAN without spin–orbit coupling or phonons, as the bare bands' conductivity masses, averaged over each edge's carriers at 300 K", "program": "The DFT code and BoltzTraP2 26.3.1", "known_error": "We have no test on magnets or on bands as narrow as its holes', whose masses depend strongly on the functional, and whose real carriers often hop as small polarons."}, "notes": ["A carrier's mass is the harmonic mean over directions.", "The distance to the next band is the least at one k-point, among the states within 0.1 eV of the edge.", "A density-of-states mass is that of one band with both spins which would hold as many carriers.", "The moments are held in their order, which a real crystal may have lost at 300 K. Another order, even of nearly the same energy, can halve or double a heavy mass.", "Values are capped at 50 mₑ. A heavier mass is only rough, and the interpolation's noise can make it far too light.", "Coordinates of k are in the reciprocal axes of the conventional cell.", "The remaining notes are on the crystal's structure and ground state.", "r²SCAN leaves the 4f electron of trivalent Ce at the Fermi level, which can make an insulator a metal. A partly filled 4f shell has several states in r²SCAN, and a calculation can end in one that is up to 0.1 eV per atom above the lowest.", "Beside the open 4f shell of trivalent Ce, Eu or Yb, the gap in r²SCAN usually opens at the 4f levels, and was 4 to 8 times too narrow in our tests on five oxides.", "r²SCAN can choose the wrong magnetic order, or give one to a crystal that really has none."], "caution": "Some of these results are doubtful; see the notes after them.", "values": {"electron_mass_mₑ": 0.96, "electron_masses_by_direction_mₑ": {"along b": 0.86, "at 7° from the normal to the bc plane": 0.91, "at 7° from c": 1.1}, "electron_density_of_states_mass_mₑ": 1.2, "effective_density_of_conduction_states_at_300_K_per_cm3": 3.3e+19, "conduction_bottom_at": "zone-boundary point k = (0, 1, 0)", "distance_to_the_next_conduction_band_of_its_spin_eV": 0.17, "distance_to_the_conduction_bottom_of_the_other_spin_eV": 0.05, "hole_mass_mₑ": "over 50", "hole_masses_by_direction_mₑ": {"at 5° from [10−1]": "over 50", "along b": "over 50", "at 11° from [101]": "over 50"}, "hole_density_of_states_mass_mₑ": 22, "effective_density_of_valence_states_at_300_K_per_cm3": 2.5e+21, "valence_top_at": "Γ", "distance_to_the_next_valence_band_of_its_spin_eV": 1.95, "distance_to_the_valence_top_of_the_other_spin_eV": 1.92}, "structure": {"cell": {"a": 6.873, "b": 11.908, "c": 7.64, "beta": 107.55}, "sites": [["K", "2a", 0, 0, 0], ["K", "4g", 0, 0.337, 0], ["Ce", "2d", 0, 0.5, 0.5], ["Sc", "4h", 0, 0.1672, 0.5], ["S", "4i", 0.2103, 0, 0.6968], ["S", "8j", 0.244, 0.3223, 0.6977]], "relaxed_in": "r²SCAN", "starting_structure": "a calculated one from the Alexandria database"}, "ground_state": {"method": "r²SCAN", "program": "dft", "energy_above_hull_meV_per_atom": 23, "magnetic_order": "ferromagnetic", "kind_of_order_is_decided_in_this_method": false}, "notes_on_the_results": {"notes": ["The valence band comes within 0.02 eV of its top at the zone-boundary point k = (0, 1, 0) too.", "Holes, whose edge lies at Γ: 450 mₑ at 5° from [10−1], 620 along b and 840 at 11° from [101], with a harmonic mean of 600. Their band comes within 0.02 eV of that edge at the zone-boundary point k = (0, 1, 0), where the gap counts as direct. Their density-of-states mass, that of one band with both spins which would hold as many carriers as all their valleys do, is 21.6 mₑ. At the edge's own wavevector, the next band of its spin lies 1.95 eV lower. Among the states within 0.1 eV of the edge, that vertical distance is no smaller. The other spin's edge lies about 1.92 eV lower.", "The gap of these bands, 0.51 eV, is well under HSE06's, 2.72, so their edges may be other states than the real ones, or have other shapes.", "The conduction band may be cerium's 4f, which r²SCAN misplaces.", "The remaining notes are on the crystal's structure and ground state.", "The magnetic order is undecided, since the lowest states are too close to rank with confidence."]}, "run_times": {"this_property": ["r²SCAN single point with band energies, 5 runs (12 atoms, 160 k-points, spin-polarised): from 38 s (bands at 55 k-points) to 69 s (bands at 257 k-points) on 16 vCPUs (Intel Xeon), summing to 4.5 min.", "BoltzTraP2, band interpolation and Boltzmann transport (12 atoms, 7 bands, 568 irreducible k-points): 6 s on 4 vCPUs (Intel Xeon).", "Together these used 72 vCPU-minutes."]}}